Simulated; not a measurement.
{"material": "amorphous Ga₀.₈Zr₀.₂O₁.₆ on GaN", "family": "amorphous insulators on GaN and silicon carbide", "design": {"channel": "GaN", "host": "Ga", "guest": "Zr", "share": 0.2, "nitrogen": 0}, "what": "one periodic stack of amorphous Ga₀.₈Zr₀.₂O₁.₆ and GaN(0001), with two interfaces", "formula": "Ga156Zr9H18N120O81", "method": "Quenched from the melt with the learned potential PET-MAD, and partly relaxed in r²SCAN with the channel's inner planes held. The barriers use this stack's line-up, HSE06 edges for the channel, and dielectric-dependent PBE0 edges for the vibrating glass. The channel is two mirrored halves, whose backs are capped with hydrogen and face each other across a gap.", "check_against_measurements": {"summary": "Barriers for holes were compared with 18 photoemission values from three groups, mostly of simple oxides on GaN. A change of insulator within one group's values was 0.63 eV off, against 1.03 eV for predicting no change, but among the metal oxides alone it was hardly better than predicting no change. Barriers for electrons failed the same check (1.6 eV off, no better than no change), and oxynitrides, the interface's own dipole and the other properties are unchecked.", "properties": {"barrier for holes": {"bar": "missed, with an error in a change of 0.63 eV, where 0.5 was allowed and predicting no change gives 1.03", "least_change_taken_as_resolved": "0.65 eV"}}, "failed": {"barrier for electrons": "an error in a change of 1.63 eV, against a bar of 0.50 and 1.60 for predicting no change"}}, "known_limit": "Against 12 measured cases on GaN and SiC, ten of this method's conduction edges were within about 0.8 eV, as often high as low. MgO's was about 3 eV too low, and that of an oxide of Al and Ti 1.5 eV too high. So a change in the barrier for electrons between insulators was no better than predicting none.", "caveats": ["By our own rule, a cell is partly crystallised if its cations' strongest Bragg peak is over half a perfect crystal's. Glassy ones have 0.15 to 0.4 of it, and some lie between.", "The hybrid's gaps of these glasses can miss those of real films by about 2 eV either way. Silica's is 9.9 eV against a measured 8.9 (Afanas'ev and Stesmans, 2000), and MgO's barriers on GaN are 2.3 eV for holes and 0.1 for electrons, against a measured 1.2 and 2.8 (Supardan and colleagues, 2019)."], "against_photoemission": "This very pair wasn't compared. In the check's Ga₂O₃ on GaN, the insulator's conduction edge over the channel's valence edge is 0.38 eV below one group's measured value, and the barrier for holes is within 0.1 eV of one group's measured value. This design may miss by another amount.", "quench_ps": 14.4, "partly_crystallised": false, "strongest_bragg_peak_of_the_cations": 0.305, "barriers_ev": {"electrons": 0.685, "holes": 1.285}, "r2scan_gap_at_one_k_point_ev": 2.339, "largest_force_left_ev_angstrom": 0.06, "structure_from_learned_potential": {"lattice_angstrom": [[9.567, 5.524, 0.0], [-9.567, 5.524, 0.0], [0.0, 0.0, 46.178]], "sites_fractional": [["Ga", 0.0005, 0.4997, 0.6101], ["Ga", 0.1691, 0.8353, 0.6107], ["Ga", 0.0022, 0.0067, 0.61], ["Ga", 0.1641, 0.3331, 0.6083], ["Ga", 0.3351, 0.663, 0.6055], ["Ga", 0.3371, 0.1698, 0.6029], ["Ga", 0.4999, 0.4974, 0.6075], ["Ga", 0.6624, 0.8345, 0.6075], ["Ga", 0.4957, 0.9936, 0.606], ["Ga", 0.6635, 0.3307, 0.6057], ["Ga", 0.8355, 0.6661, 0.6056], ["Ga", 0.8285, 0.1668, 0.6105], ["N", 0.1665, 0.6682, 0.5952], ["N", 0.3306, 0.9962, 0.5932], ["N", 0.1658, 0.1691, 0.5932], ["N", 0.3327, 0.4947, 0.5933], ["N", 0.498, 0.8304, 0.5921], ["N", 0.5026, 0.3373, 0.5914], ["N", 0.6668, 0.6679, 0.5939], ["N", 0.8334, 0.0011, 0.5956], ["N", 0.6628, 0.1622, 0.5931], ["N", 0.8353, 0.4979, 0.5938], ["N", 0.0039, 0.8383, 0.5954], ["N", 0.9965, 0.3328, 0.5949], ["Ga", 0.1659, 0.667, 0.5522], ["Ga", 0.3327, 0.9982, 0.5511], ["Ga", 0.1655, 0.1671, 0.5513], ["Ga", 0.3332, 0.4984, 0.5513], ["Ga", 0.5002, 0.8331, 0.5506], ["Ga", 0.5011, 0.3348, 0.5502], ["Ga", 0.6663, 0.6668, 0.5516], ["Ga", 0.8339, 0.0007, 0.5525], ["Ga", 0.6669, 0.1659, 0.5514], ["Ga", 0.8343, 0.4994, 0.5515], ["Ga", 0.0018, 0.8353, 0.5523], ["Ga", 0.999, 0.3332, 0.5524], ["N", 0.0, 0.5, 0.5375], ["N", 0.1667, 0.8333, 0.5375], ["N", 0.0, 0.0, 0.5375], ["N", 0.1667, 0.3333, 0.5375], ["N", 0.3333, 0.6667, 0.5375], ["N", 0.3333, 0.1667, 0.5375], ["N", 0.5, 0.5, 0.5375], ["N", 0.6667, 0.8333, 0.5375], ["N", 0.5, 0.0, 0.5375], ["N", 0.6667, 0.3333, 0.5375], ["N", 0.8333, 0.6667, 0.5375], ["N", 0.8333, 0.1667, 0.5375], ["Ga", 0.0, 0.5, 0.4951], ["Ga", 0.1667, 0.8333, 0.4951], ["Ga", 0.0, 0.0, 0.4951], ["Ga", 0.1667, 0.3333, 0.4951], ["Ga", 0.3333, 0.6667, 0.4951], ["Ga", 0.3333, 0.1667, 0.4951], ["Ga", 0.5, 0.5, 0.4951], ["Ga", 0.6667, 0.8333, 0.4951], ["Ga", 0.5, 0.0, 0.4951], ["Ga", 0.6667, 0.3333, 0.4951], ["Ga", 0.8333, 0.6667, 0.4951], ["Ga", 0.8333, 0.1667, 0.4951], ["N", 0.1667, 0.6667, 0.4813], ["N", 0.3333, 1.0, 0.4813], ["N", 0.1667, 0.1667, 0.4813], ["N", 0.3333, 0.5, 0.4813], ["N", 0.5, 0.8333, 0.4813], ["N", 0.5, 0.3333, 0.4813], ["N", 0.6667, 0.6667, 0.4813], ["N", 0.8333, 1.0, 0.4813], ["N", 0.6667, 0.1667, 0.4813], ["N", 0.8333, 0.5, 0.4813], ["N", 0.0, 0.8333, 0.4813], ["N", 1.0, 0.3333, 0.4813], ["Ga", 0.1667, 0.6667, 0.4389], ["Ga", 0.3333, 1.0, 0.4389], ["Ga", 0.1667, 0.1667, 0.4389], ["Ga", 0.3333, 0.5, 0.4389], ["Ga", 0.5, 0.8333, 0.4389], ["Ga", 0.5, 0.3333, 0.4389], ["Ga", 0.6667, 0.6667, 0.4389], ["Ga", 0.8333, 1.0, 0.4389], ["Ga", 0.6667, 0.1667, 0.4389], ["Ga", 0.8333, 0.5, 0.4389], ["Ga", 0.0, 0.8333, 0.4389], ["Ga", 1.0, 0.3333, 0.4389], ["N", 0.0, 0.5, 0.425], ["N", 0.1667, 0.8333, 0.425], ["N", 0.0, 0.0, 0.425], ["N", 0.1667, 0.3333, 0.425], ["N", 0.3333, 0.6667, 0.425], ["N", 0.3333, 0.1667, 0.425], ["N", 0.5, 0.5, 0.425], ["N", 0.6667, 0.8333, 0.425], ["N", 0.5, 0.0, 0.425], ["N", 0.6667, 0.3333, 0.425], ["N", 0.8333, 0.6667, 0.425], ["N", 0.8333, 0.1667, 0.425], ["Ga", 0.0, 0.5, 0.3826], ["Ga", 0.1667, 0.8333, 0.3826], ["Ga", 0.0, 0.0, 0.3826], ["Ga", 0.1667, 0.3333, 0.3826], ["Ga", 0.3333, 0.6667, 0.3826], ["Ga", 0.3333, 0.1667, 0.3826], ["Ga", 0.5, 0.5, 0.3826], ["Ga", 0.6667, 0.8333, 0.3826], ["Ga", 0.5, 0.0, 0.3826], ["Ga", 0.6667, 0.3333, 0.3826], ["Ga", 0.8333, 0.6667, 0.3826], ["Ga", 0.8333, 0.1667, 0.3826], ["N", 0.1667, 0.6667, 0.3688], ["N", 0.3333, 1.0, 0.3688], ["N", 0.1667, 0.1667, 0.3688], ["N", 0.3333, 0.5, 0.3688], ["N", 0.5, 0.8333, 0.3688], ["N", 0.5, 0.3333, 0.3688], ["N", 0.6667, 0.6667, 0.3688], ["N", 0.8333, 1.0, 0.3688], ["N", 0.6667, 0.1667, 0.3688], ["N", 0.8333, 0.5, 0.3688], ["N", 0.0, 0.8333, 0.3688], ["N", 1.0, 0.3333, 0.3688], ["H", 0.3333, 1.0, 0.3467], ["H", 0.1667, 0.1667, 0.3467], ["H", 0.3333, 0.5, 0.3467], ["H", 0.5, 0.8333, 0.3467], ["H", 0.6667, 0.6667, 0.3467], ["H", 0.6667, 0.1667, 0.3467], ["H", 0.8333, 0.5, 0.3467], ["H", 0.0, 0.8333, 0.3467], ["H", 1.0, 0.3333, 0.3467], ["Ga", 0.9989, 0.502, 0.0015], ["Ga", 0.1673, 0.8355, 0.9988], ["Ga", 0.0034, 0.9999, 0.0009], ["Ga", 0.1681, 0.335, 0.0015], ["Ga", 0.3336, 0.6708, 0.9995], ["Ga", 0.3338, 0.1721, 0.9989], ["Ga", 0.4981, 0.5018, 0.9987], ["Ga", 0.6662, 0.8333, 0.0004], ["Ga", 0.4991, 0.0002, 0.9996], ["Ga", 0.6653, 0.3321, 0.0013], ["Ga", 0.8339, 0.6676, 0.0003], ["Ga", 0.8316, 0.1664, 0.0016], ["N", 0.1664, 0.6689, 0.0134], ["N", 0.3332, 0.0041, 0.0131], ["N", 0.1671, 0.1681, 0.0145], ["N", 0.3333, 0.5041, 0.014], ["N", 0.5011, 0.8354, 0.0142], ["N", 0.4998, 0.3363, 0.0132], ["N", 0.6658, 0.6653, 0.0137], ["N", 0.8347, 0.0004, 0.0136], ["N", 0.6653, 0.1661, 0.0147], ["N", 0.8315, 0.5001, 0.0144], ["N", 0.0007, 0.8313, 0.0144], ["N", 0.9996, 0.3344, 0.0143], ["Ga", 0.1673, 0.6677, 0.0559], ["Ga", 0.3333, 0.0008, 0.0555], ["Ga", 0.1671, 0.1667, 0.0564], ["Ga", 0.334, 0.5012, 0.0561], ["Ga", 0.5002, 0.8338, 0.0561], ["Ga", 0.4995, 0.3338, 0.0558], ["Ga", 0.6663, 0.666, 0.0559], ["Ga", 0.8336, 0.9997, 0.0562], ["Ga", 0.666, 0.1662, 0.0566], ["Ga", 0.8331, 0.5003, 0.0565], ["Ga", 0.0004, 0.8326, 0.0563], ["Ga", 0.0002, 0.3335, 0.0565], ["N", 0.0, 0.5, 0.0701], ["N", 0.1667, 0.8333, 0.0701], ["N", 0.0, 0.0, 0.0701], ["N", 0.1667, 0.3333, 0.0701], ["N", 0.3333, 0.6667, 0.0701], ["N", 0.3333, 0.1667, 0.0701], ["N", 0.5, 0.5, 0.0701], ["N", 0.6667, 0.8333, 0.0701], ["N", 0.5, 0.0, 0.0701], ["N", 0.6667, 0.3333, 0.0701], ["N", 0.8333, 0.6667, 0.0701], ["N", 0.8333, 0.1667, 0.0701], ["Ga", 0.0, 0.5, 0.1125], ["Ga", 0.1667, 0.8333, 0.1125], ["Ga", 0.0, 0.0, 0.1125], ["Ga", 0.1667, 0.3333, 0.1125], ["Ga", 0.3333, 0.6667, 0.1125], ["Ga", 0.3333, 0.1667, 0.1125], ["Ga", 0.5, 0.5, 0.1125], ["Ga", 0.6667, 0.8333, 0.1125], ["Ga", 0.5, 0.0, 0.1125], ["Ga", 0.6667, 0.3333, 0.1125], ["Ga", 0.8333, 0.6667, 0.1125], ["Ga", 0.8333, 0.1667, 0.1125], ["N", 0.1667, 0.6667, 0.1263], ["N", 0.3333, 1.0, 0.1263], ["N", 0.1667, 0.1667, 0.1263], ["N", 0.3333, 0.5, 0.1263], ["N", 0.5, 0.8333, 0.1263], ["N", 0.5, 0.3333, 0.1263], ["N", 0.6667, 0.6667, 0.1263], ["N", 0.8333, 1.0, 0.1263], ["N", 0.6667, 0.1667, 0.1263], ["N", 0.8333, 0.5, 0.1263], ["N", 0.0, 0.8333, 0.1263], ["N", 1.0, 0.3333, 0.1263], ["Ga", 0.1667, 0.6667, 0.1687], ["Ga", 0.3333, 1.0, 0.1687], ["Ga", 0.1667, 0.1667, 0.1687], ["Ga", 0.3333, 0.5, 0.1687], ["Ga", 0.5, 0.8333, 0.1687], ["Ga", 0.5, 0.3333, 0.1687], ["Ga", 0.6667, 0.6667, 0.1687], ["Ga", 0.8333, 1.0, 0.1687], ["Ga", 0.6667, 0.1667, 0.1687], ["Ga", 0.8333, 0.5, 0.1687], ["Ga", 0.0, 0.8333, 0.1687], ["Ga", 1.0, 0.3333, 0.1687], ["N", 0.0, 0.5, 0.1826], ["N", 0.1667, 0.8333, 0.1826], ["N", 0.0, 0.0, 0.1826], ["N", 0.1667, 0.3333, 0.1826], ["N", 0.3333, 0.6667, 0.1826], ["N", 0.3333, 0.1667, 0.1826], ["N", 0.5, 0.5, 0.1826], ["N", 0.6667, 0.8333, 0.1826], ["N", 0.5, 0.0, 0.1826], ["N", 0.6667, 0.3333, 0.1826], ["N", 0.8333, 0.6667, 0.1826], ["N", 0.8333, 0.1667, 0.1826], ["Ga", 0.0, 0.5, 0.225], ["Ga", 0.1667, 0.8333, 0.225], ["Ga", 0.0, 0.0, 0.225], ["Ga", 0.1667, 0.3333, 0.225], ["Ga", 0.3333, 0.6667, 0.225], ["Ga", 0.3333, 0.1667, 0.225], ["Ga", 0.5, 0.5, 0.225], ["Ga", 0.6667, 0.8333, 0.225], ["Ga", 0.5, 0.0, 0.225], ["Ga", 0.6667, 0.3333, 0.225], ["Ga", 0.8333, 0.6667, 0.225], ["Ga", 0.8333, 0.1667, 0.225], ["N", 0.1667, 0.6667, 0.2388], ["N", 0.3333, 1.0, 0.2388], ["N", 0.1667, 0.1667, 0.2388], ["N", 0.3333, 0.5, 0.2388], ["N", 0.5, 0.8333, 0.2388], ["N", 0.5, 0.3333, 0.2388], ["N", 0.6667, 0.6667, 0.2388], ["N", 0.8333, 1.0, 0.2388], ["N", 0.6667, 0.1667, 0.2388], ["N", 0.8333, 0.5, 0.2388], ["N", 0.0, 0.8333, 0.2388], ["N", 1.0, 0.3333, 0.2388], ["H", 0.3333, 1.0, 0.2609], ["H", 0.1667, 0.1667, 0.2609], ["H", 0.3333, 0.5, 0.2609], ["H", 0.5, 0.8333, 0.2609], ["H", 0.6667, 0.6667, 0.2609], ["H", 0.6667, 0.1667, 0.2609], ["H", 0.8333, 0.5, 0.2609], ["H", 0.0, 0.8333, 0.2609], ["H", 1.0, 0.3333, 0.2609], ["O", 0.2733, 0.692, 0.6902], ["Zr", 0.2241, 0.9656, 0.7596], ["O", 0.2486, 0.1718, 0.6901], ["O", 0.1916, 0.2065, 0.9108], ["O", 0.0414, 0.5042, 0.862], ["Ga", 0.8279, 0.4971, 0.9454], ["O", 0.9163, 0.5523, 0.8026], ["Ga", 0.0013, 0.3343, 0.9483], ["O", 0.4125, 0.0523, 0.8565], ["O", 0.1732, 0.1078, 0.8593], ["Ga", 0.5639, 0.8058, 0.7374], ["O", 0.4696, 0.8265, 0.9103], ["O", 0.982, 0.4874, 0.9608], ["O", 0.5254, 0.6234, 0.7398], ["Ga", 0.2504, 0.0131, 0.84], ["Ga", 0.3042, 0.26, 0.8013], ["Ga", 0.5979, 0.4111, 0.8367], ["O", 0.0153, 0.9712, 0.9621], ["O", 0.7033, 0.1611, 0.7239], ["Ga", 0.1786, 0.5044, 0.894], ["O", 0.2693, 0.0733, 0.8016], ["O", 0.9573, 0.2341, 0.756], ["Zr", 0.5092, 0.9954, 0.8828], ["Zr", 0.8428, 0.3233, 0.8792], ["O", 0.229, 0.4874, 0.754], ["O", 0.5255, 0.4917, 0.648], ["Ga", 0.1952, 0.5234, 0.6685], ["Zr", 0.6814, 0.5811, 0.7238], ["Ga", 0.6633, 0.1641, 0.945], ["O", 0.8038, 0.7084, 0.757], ["Ga", 0.8991, 0.5738, 0.6714], ["O", 0.1567, 0.335, 0.9615], ["Zr", 0.8477, 0.8456, 0.9347], ["O", 0.6593, 0.2283, 0.7906], ["Ga", 0.5563, 0.2875, 0.7693], ["O", 0.3312, 0.973, 0.9122], ["O", 0.8583, 0.0223, 0.8035], ["O", 0.4968, 0.969, 0.6463], ["O", 0.8904, 0.1728, 0.8648], ["O", 0.6289, 0.8042, 0.6473], ["O", 0.4424, 0.8125, 0.7627], ["O", 0.3507, 0.1776, 0.642], ["O", 0.7068, 0.4233, 0.7474], ["O", 0.9758, 0.1848, 0.7039], ["O", 0.3504, 0.6469, 0.6446], ["O", 0.4069, 0.3202, 0.8367], ["Ga", 0.3631, 0.4463, 0.7352], ["Ga", 0.3205, 0.3544, 0.9368], ["Ga", 0.8678, 0.8889, 0.775], ["O", 0.4677, 0.5031, 0.9592], ["Zr", 0.9991, 0.0804, 0.8875], ["O", 0.5206, 0.1552, 0.6889], ["Ga", 0.3118, 0.8157, 0.9338], ["O", 0.1524, 0.3526, 0.6483], ["Ga", 0.7827, 0.0081, 0.8406], ["O", 0.1929, 0.855, 0.9589], ["O", 0.5127, 0.0147, 0.9601], ["O", 0.1785, 0.7714, 0.7748], ["O", 0.2216, 0.4113, 0.7014], ["O", 0.7541, 0.9273, 0.7472], ["O", 0.6721, 0.8144, 0.9607], ["O", 0.9692, 0.4452, 0.7158], ["Ga", 0.0722, 0.3697, 0.7277], ["Ga", 0.9806, 0.2034, 0.7929], ["O", 0.4574, 0.3712, 0.8999], ["O", 0.7326, 0.4539, 0.6919], ["Ga", 0.1974, 0.0361, 0.6618], ["O", 0.4827, 0.4132, 0.7105], ["O", 0.043, 0.0482, 0.6495], ["O", 0.9168, 0.6874, 0.8758], ["O", 0.6119, 0.9616, 0.8523], ["Ga", 0.6447, 0.5133, 0.8965], ["O", 0.6342, 0.3022, 0.6445], ["Ga", 0.0774, 0.6893, 0.874], ["O", 0.3223, 0.5138, 0.9166], ["Ga", 0.1754, 0.7837, 0.6921], ["O", 0.7277, 0.3518, 0.8476], ["O", 0.6789, 0.3305, 0.9608], ["O", 0.3195, 0.1948, 0.959], ["Zr", 0.1984, 0.0194, 0.9337], ["O", 0.6741, 0.1671, 0.9044], ["O", 0.8438, 0.7648, 0.8104], ["Ga", 0.6371, 0.1466, 0.6601], ["O", 0.538, 0.8963, 0.7045], ["O", 0.8013, 0.1649, 0.6494], ["O", 0.1519, 0.8083, 0.8405], ["O", 0.6709, 0.6771, 0.9138], ["O", 0.7761, 0.4545, 0.9072], ["O", 0.8583, 0.9146, 0.8604], ["Ga", 0.4889, 0.0355, 0.7201], ["O", 0.6567, 0.5719, 0.8579], ["Ga", 0.4657, 0.8081, 0.6674], ["Ga", 0.3088, 0.2963, 0.8725], ["O", 0.3895, 0.3282, 0.7661], ["O", 0.1599, 0.2933, 0.8079], ["O", 0.0266, 0.9226, 0.908], ["O", 0.2192, 0.4083, 0.8641], ["Zr", 0.4997, 0.6839, 0.9333], ["O", 0.2093, 0.5973, 0.8095], ["O", 0.2786, 0.9255, 0.7182], ["O", 0.1845, 0.6777, 0.9036], ["Ga", 0.7923, 0.6051, 0.7883], ["O", 0.3534, 0.7068, 0.9602], ["O", 0.6265, 0.4536, 0.7985], ["O", 0.9492, 0.3224, 0.8162], ["O", 0.9931, 0.7073, 0.6983], ["O", 0.0201, 0.5275, 0.6508], ["O", 0.0511, 0.9728, 0.7623], ["Ga", 0.8311, 0.7418, 0.8502], ["O", 0.853, 0.0105, 0.9174], ["O", 0.8252, 0.6555, 0.6454], ["O", 0.0031, 0.3603, 0.9094], ["O", 0.439, 0.1117, 0.7518], ["O", 0.1857, 0.8691, 0.6523], ["O", 0.832, 0.1864, 0.9611], ["Ga", 0.6733, 0.6714, 0.6587], ["Ga", 0.7826, 0.3556, 0.7204], ["Ga", 0.113, 0.2188, 0.6778], ["O", 0.8407, 0.6583, 0.9597], ["Ga", 0.806, 0.3564, 0.8093], ["O", 0.7205, 0.721, 0.6954], ["Ga", 0.1349, 0.4301, 0.8308], ["Ga", 0.2813, 0.6596, 0.7708], ["Zr", 0.4833, 0.3112, 0.6739], ["Ga", 0.1017, 0.6853, 0.8096], ["Ga", 0.8303, 0.0993, 0.7294]]}, "structure_after_r2scan": {"lattice_angstrom": [[9.567, 5.524, 0.0], [-9.567, 5.524, 0.0], [0.0, 0.0, 46.178]], "sites_fractional": [["Ga", 0.0009, 0.4997, 0.6101], ["Ga", 0.1695, 0.8355, 0.6106], ["Ga", 0.0024, 0.0066, 0.6099], ["Ga", 0.1645, 0.3331, 0.6082], ["Ga", 0.3353, 0.6631, 0.6055], ["Ga", 0.3372, 0.1697, 0.603], ["Ga", 0.4999, 0.4968, 0.6075], ["Ga", 0.6628, 0.8341, 0.6077], ["Ga", 0.4962, 0.9935, 0.6061], ["Ga", 0.6636, 0.3306, 0.6058], ["Ga", 0.836, 0.6659, 0.6057], ["Ga", 0.8289, 0.1671, 0.6103], ["N", 0.1668, 0.6683, 0.5952], ["N", 0.3314, 0.9965, 0.5932], ["N", 0.1662, 0.1691, 0.5932], ["N", 0.3331, 0.4949, 0.5933], ["N", 0.4987, 0.8304, 0.5922], ["N", 0.5027, 0.3371, 0.5915], ["N", 0.6671, 0.6675, 0.594], ["N", 0.8334, 0.001, 0.5956], ["N", 0.6629, 0.1622, 0.593], ["N", 0.8356, 0.4978, 0.5939], ["N", 0.0042, 0.8382, 0.5954], ["N", 0.9971, 0.333, 0.5949], ["Ga", 0.1659, 0.6672, 0.5522], ["Ga", 0.3328, 0.9983, 0.5511], ["Ga", 0.1655, 0.1673, 0.5513], ["Ga", 0.3332, 0.4984, 0.5513], ["Ga", 0.5002, 0.8331, 0.5506], ["Ga", 0.501, 0.3347, 0.5502], ["Ga", 0.6663, 0.6668, 0.5516], ["Ga", 0.8337, 0.0007, 0.5525], ["Ga", 0.6667, 0.1659, 0.5514], ["Ga", 0.8343, 0.4993, 0.5515], ["Ga", 0.0018, 0.8353, 0.5523], ["Ga", 0.9991, 0.3333, 0.5523], ["N", 0.0, 0.5, 0.5375], ["N", 0.1667, 0.8333, 0.5375], ["N", 0.0, 0.0, 0.5375], ["N", 0.1667, 0.3333, 0.5375], ["N", 0.3333, 0.6667, 0.5375], ["N", 0.3333, 0.1667, 0.5375], ["N", 0.5, 0.5, 0.5375], ["N", 0.6667, 0.8333, 0.5375], ["N", 0.5, 0.0, 0.5375], ["N", 0.6667, 0.3333, 0.5375], ["N", 0.8333, 0.6667, 0.5375], ["N", 0.8333, 0.1667, 0.5375], ["Ga", 0.0, 0.5, 0.4951], ["Ga", 0.1667, 0.8333, 0.4951], ["Ga", 0.0, 0.0, 0.4951], ["Ga", 0.1667, 0.3333, 0.4951], ["Ga", 0.3333, 0.6667, 0.4951], ["Ga", 0.3333, 0.1667, 0.4951], ["Ga", 0.5, 0.5, 0.4951], ["Ga", 0.6667, 0.8333, 0.4951], ["Ga", 0.5, 0.0, 0.4951], ["Ga", 0.6667, 0.3333, 0.4951], ["Ga", 0.8333, 0.6667, 0.4951], ["Ga", 0.8333, 0.1667, 0.4951], ["N", 0.1667, 0.6667, 0.4813], ["N", 0.3333, 1.0, 0.4813], ["N", 0.1667, 0.1667, 0.4813], ["N", 0.3333, 0.5, 0.4813], ["N", 0.5, 0.8333, 0.4813], ["N", 0.5, 0.3333, 0.4813], ["N", 0.6667, 0.6667, 0.4813], ["N", 0.8333, 1.0, 0.4813], ["N", 0.6667, 0.1667, 0.4813], ["N", 0.8333, 0.5, 0.4813], ["N", 0.0, 0.8333, 0.4813], ["N", 1.0, 0.3333, 0.4813], ["Ga", 0.1667, 0.6667, 0.4389], ["Ga", 0.3333, 1.0, 0.4389], ["Ga", 0.1667, 0.1667, 0.4389], ["Ga", 0.3333, 0.5, 0.4389], ["Ga", 0.5, 0.8333, 0.4389], ["Ga", 0.5, 0.3333, 0.4389], ["Ga", 0.6667, 0.6667, 0.4389], ["Ga", 0.8333, 1.0, 0.4389], ["Ga", 0.6667, 0.1667, 0.4389], ["Ga", 0.8333, 0.5, 0.4389], ["Ga", 0.0, 0.8333, 0.4389], ["Ga", 1.0, 0.3333, 0.4389], ["N", 0.0, 0.5, 0.425], ["N", 0.1667, 0.8333, 0.425], ["N", 0.0, 0.0, 0.425], ["N", 0.1667, 0.3333, 0.425], ["N", 0.3333, 0.6667, 0.425], ["N", 0.3333, 0.1667, 0.425], ["N", 0.5, 0.5, 0.425], ["N", 0.6667, 0.8333, 0.425], ["N", 0.5, 0.0, 0.425], ["N", 0.6667, 0.3333, 0.425], ["N", 0.8333, 0.6667, 0.425], ["N", 0.8333, 0.1667, 0.425], ["Ga", 0.0, 0.5, 0.3826], ["Ga", 0.1667, 0.8333, 0.3826], ["Ga", 0.0, 0.0, 0.3826], ["Ga", 0.1667, 0.3333, 0.3826], ["Ga", 0.3333, 0.6667, 0.3826], ["Ga", 0.3333, 0.1667, 0.3826], ["Ga", 0.5, 0.5, 0.3826], ["Ga", 0.6667, 0.8333, 0.3826], ["Ga", 0.5, 0.0, 0.3826], ["Ga", 0.6667, 0.3333, 0.3826], ["Ga", 0.8333, 0.6667, 0.3826], ["Ga", 0.8333, 0.1667, 0.3826], ["N", 0.1667, 0.6667, 0.3688], ["N", 0.3333, 1.0, 0.3688], ["N", 0.1667, 0.1667, 0.3688], ["N", 0.3333, 0.5, 0.3688], ["N", 0.5, 0.8333, 0.3688], ["N", 0.5, 0.3333, 0.3688], ["N", 0.6667, 0.6667, 0.3688], ["N", 0.8333, 1.0, 0.3688], ["N", 0.6667, 0.1667, 0.3688], ["N", 0.8333, 0.5, 0.3688], ["N", 0.0, 0.8333, 0.3688], ["N", 1.0, 0.3333, 0.3688], ["H", 0.3333, 1.0, 0.3467], ["H", 0.1667, 0.1667, 0.3467], ["H", 0.3333, 0.5, 0.3467], ["H", 0.5, 0.8333, 0.3467], ["H", 0.6667, 0.6667, 0.3467], ["H", 0.6667, 0.1667, 0.3467], ["H", 0.8333, 0.5, 0.3467], ["H", 0.0, 0.8333, 0.3467], ["H", 1.0, 0.3333, 0.3467], ["Ga", 0.9994, 0.5019, 0.0014], ["Ga", 0.1674, 0.8349, 0.9988], ["Ga", 0.0037, 0.9993, 0.0008], ["Ga", 0.1683, 0.3346, 0.0015], ["Ga", 0.334, 0.6706, 0.9996], ["Ga", 0.334, 0.1714, 0.9988], ["Ga", 0.4981, 0.5015, 0.9987], ["Ga", 0.6663, 0.833, 0.0], ["Ga", 0.4996, 0.0002, 0.9996], ["Ga", 0.6655, 0.3318, 0.0013], ["Ga", 0.8341, 0.6672, 0.0001], ["Ga", 0.8316, 0.1661, 0.0016], ["N", 0.1668, 0.6686, 0.0134], ["N", 0.3335, 0.0037, 0.0131], ["N", 0.1676, 0.1677, 0.0144], ["N", 0.3335, 0.5037, 0.0139], ["N", 0.5016, 0.8353, 0.0141], ["N", 0.5, 0.3359, 0.0131], ["N", 0.6662, 0.6652, 0.0135], ["N", 0.835, 0.0001, 0.0134], ["N", 0.6658, 0.1662, 0.0147], ["N", 0.8321, 0.5, 0.0143], ["N", 0.0009, 0.8309, 0.0144], ["N", 0.9999, 0.3343, 0.0142], ["Ga", 0.1673, 0.6676, 0.056], ["Ga", 0.3333, 0.0008, 0.0555], ["Ga", 0.1671, 0.1666, 0.0563], ["Ga", 0.3339, 0.5012, 0.0561], ["Ga", 0.5004, 0.8338, 0.0561], ["Ga", 0.4995, 0.3338, 0.0558], ["Ga", 0.6664, 0.666, 0.0558], ["Ga", 0.8335, 0.9996, 0.0561], ["Ga", 0.666, 0.1662, 0.0566], ["Ga", 0.8331, 0.5003, 0.0564], ["Ga", 0.0004, 0.8326, 0.0562], ["Ga", 0.0002, 0.3335, 0.0565], ["N", 0.0, 0.5, 0.0701], ["N", 0.1667, 0.8333, 0.0701], ["N", 0.0, 0.0, 0.0701], ["N", 0.1667, 0.3333, 0.0701], ["N", 0.3333, 0.6667, 0.0701], ["N", 0.3333, 0.1667, 0.0701], ["N", 0.5, 0.5, 0.0701], ["N", 0.6667, 0.8333, 0.0701], ["N", 0.5, 0.0, 0.0701], ["N", 0.6667, 0.3333, 0.0701], ["N", 0.8333, 0.6667, 0.0701], ["N", 0.8333, 0.1667, 0.0701], ["Ga", 0.0, 0.5, 0.1125], ["Ga", 0.1667, 0.8333, 0.1125], ["Ga", 0.0, 0.0, 0.1125], ["Ga", 0.1667, 0.3333, 0.1125], ["Ga", 0.3333, 0.6667, 0.1125], ["Ga", 0.3333, 0.1667, 0.1125], ["Ga", 0.5, 0.5, 0.1125], ["Ga", 0.6667, 0.8333, 0.1125], ["Ga", 0.5, 0.0, 0.1125], ["Ga", 0.6667, 0.3333, 0.1125], ["Ga", 0.8333, 0.6667, 0.1125], ["Ga", 0.8333, 0.1667, 0.1125], ["N", 0.1667, 0.6667, 0.1263], ["N", 0.3333, 1.0, 0.1263], ["N", 0.1667, 0.1667, 0.1263], ["N", 0.3333, 0.5, 0.1263], ["N", 0.5, 0.8333, 0.1263], ["N", 0.5, 0.3333, 0.1263], ["N", 0.6667, 0.6667, 0.1263], ["N", 0.8333, 1.0, 0.1263], ["N", 0.6667, 0.1667, 0.1263], ["N", 0.8333, 0.5, 0.1263], ["N", 0.0, 0.8333, 0.1263], ["N", 1.0, 0.3333, 0.1263], ["Ga", 0.1667, 0.6667, 0.1687], ["Ga", 0.3333, 1.0, 0.1687], ["Ga", 0.1667, 0.1667, 0.1687], ["Ga", 0.3333, 0.5, 0.1687], ["Ga", 0.5, 0.8333, 0.1687], ["Ga", 0.5, 0.3333, 0.1687], ["Ga", 0.6667, 0.6667, 0.1687], ["Ga", 0.8333, 1.0, 0.1687], ["Ga", 0.6667, 0.1667, 0.1687], ["Ga", 0.8333, 0.5, 0.1687], ["Ga", 0.0, 0.8333, 0.1687], ["Ga", 1.0, 0.3333, 0.1687], ["N", 0.0, 0.5, 0.1826], ["N", 0.1667, 0.8333, 0.1826], ["N", 0.0, 0.0, 0.1826], ["N", 0.1667, 0.3333, 0.1826], ["N", 0.3333, 0.6667, 0.1826], ["N", 0.3333, 0.1667, 0.1826], ["N", 0.5, 0.5, 0.1826], ["N", 0.6667, 0.8333, 0.1826], ["N", 0.5, 0.0, 0.1826], ["N", 0.6667, 0.3333, 0.1826], ["N", 0.8333, 0.6667, 0.1826], ["N", 0.8333, 0.1667, 0.1826], ["Ga", 0.0, 0.5, 0.225], ["Ga", 0.1667, 0.8333, 0.225], ["Ga", 0.0, 0.0, 0.225], ["Ga", 0.1667, 0.3333, 0.225], ["Ga", 0.3333, 0.6667, 0.225], ["Ga", 0.3333, 0.1667, 0.225], ["Ga", 0.5, 0.5, 0.225], ["Ga", 0.6667, 0.8333, 0.225], ["Ga", 0.5, 0.0, 0.225], ["Ga", 0.6667, 0.3333, 0.225], ["Ga", 0.8333, 0.6667, 0.225], ["Ga", 0.8333, 0.1667, 0.225], ["N", 0.1667, 0.6667, 0.2388], ["N", 0.3333, 1.0, 0.2388], ["N", 0.1667, 0.1667, 0.2388], ["N", 0.3333, 0.5, 0.2388], ["N", 0.5, 0.8333, 0.2388], ["N", 0.5, 0.3333, 0.2388], ["N", 0.6667, 0.6667, 0.2388], ["N", 0.8333, 1.0, 0.2388], ["N", 0.6667, 0.1667, 0.2388], ["N", 0.8333, 0.5, 0.2388], ["N", 0.0, 0.8333, 0.2388], ["N", 1.0, 0.3333, 0.2388], ["H", 0.3333, 1.0, 0.2609], ["H", 0.1667, 0.1667, 0.2609], ["H", 0.3333, 0.5, 0.2609], ["H", 0.5, 0.8333, 0.2609], ["H", 0.6667, 0.6667, 0.2609], ["H", 0.6667, 0.1667, 0.2609], ["H", 0.8333, 0.5, 0.2609], ["H", 0.0, 0.8333, 0.2609], ["H", 1.0, 0.3333, 0.2609], ["O", 0.2733, 0.6909, 0.6903], ["Zr", 0.2261, 0.9626, 0.7601], ["O", 0.2483, 0.1714, 0.6901], ["O", 0.1918, 0.2038, 0.9106], ["O", 0.0393, 0.4998, 0.862], ["Ga", 0.8288, 0.4963, 0.9453], ["O", 0.9171, 0.5489, 0.8023], ["Ga", 0.0009, 0.3321, 0.9483], ["O", 0.4139, 0.0524, 0.8566], ["O", 0.1721, 0.1028, 0.8594], ["Ga", 0.5652, 0.8042, 0.7377], ["O", 0.4663, 0.8208, 0.9101], ["O", 0.9822, 0.4858, 0.9606], ["O", 0.5253, 0.6213, 0.7397], ["Ga", 0.25, 0.0087, 0.8402], ["Ga", 0.3039, 0.2566, 0.8016], ["Ga", 0.5971, 0.4066, 0.837], ["O", 0.0146, 0.9693, 0.962], ["O", 0.704, 0.1594, 0.7236], ["Ga", 0.1764, 0.4987, 0.8941], ["O", 0.27, 0.0704, 0.8019], ["O", 0.9586, 0.23, 0.7559], ["Zr", 0.507, 0.9913, 0.8831], ["Zr", 0.8415, 0.3189, 0.8793], ["O", 0.2299, 0.4856, 0.7541], ["O", 0.5247, 0.4896, 0.6481], ["Ga", 0.1949, 0.5228, 0.6686], ["Zr", 0.6806, 0.5776, 0.7239], ["Ga", 0.6633, 0.1629, 0.9449], ["O", 0.8018, 0.705, 0.7572], ["Ga", 0.8996, 0.5731, 0.6716], ["O", 0.156, 0.3324, 0.9615], ["Zr", 0.8473, 0.8437, 0.9345], ["O", 0.6586, 0.2242, 0.7907], ["Ga", 0.5561, 0.2846, 0.7697], ["O", 0.3275, 0.9669, 0.9122], ["O", 0.8571, 0.0177, 0.8034], ["O", 0.4992, 0.9686, 0.6463], ["O", 0.8887, 0.1693, 0.8643], ["O", 0.6284, 0.8013, 0.6474], ["O", 0.4449, 0.8089, 0.7636], ["O", 0.3497, 0.176, 0.642], ["O", 0.7051, 0.4198, 0.7476], ["O", 0.975, 0.1837, 0.7035], ["O", 0.3496, 0.6469, 0.6446], ["O", 0.4063, 0.3178, 0.837], ["Ga", 0.3636, 0.4439, 0.7358], ["Ga", 0.3193, 0.3512, 0.9369], ["Ga", 0.869, 0.8858, 0.775], ["O", 0.4669, 0.5006, 0.9592], ["Zr", 0.9984, 0.0781, 0.8871], ["O", 0.5202, 0.1538, 0.689], ["Ga", 0.3069, 0.8085, 0.9336], ["O", 0.1537, 0.3527, 0.6482], ["Ga", 0.7807, 0.0043, 0.8405], ["O", 0.1906, 0.8507, 0.9589], ["O", 0.514, 0.0141, 0.9602], ["O", 0.1808, 0.7685, 0.7751], ["O", 0.2213, 0.4106, 0.7013], ["O", 0.756, 0.925, 0.7468], ["O", 0.6715, 0.8125, 0.9605], ["O", 0.9697, 0.4445, 0.7165], ["Ga", 0.0727, 0.3683, 0.7279], ["Ga", 0.98, 0.1987, 0.7928], ["O", 0.4582, 0.3692, 0.8998], ["O", 0.7337, 0.4525, 0.6921], ["Ga", 0.1961, 0.0347, 0.6619], ["O", 0.4819, 0.4104, 0.7107], ["O", 0.0435, 0.0486, 0.6493], ["O", 0.918, 0.6875, 0.8761], ["O", 0.6105, 0.9563, 0.8531], ["Ga", 0.6453, 0.5114, 0.8965], ["O", 0.6334, 0.3011, 0.6445], ["Ga", 0.0757, 0.6843, 0.874], ["O", 0.3214, 0.5103, 0.9165], ["Ga", 0.1764, 0.7833, 0.6921], ["O", 0.7276, 0.3474, 0.8477], ["O", 0.6802, 0.3297, 0.9608], ["O", 0.3193, 0.192, 0.9588], ["Zr", 0.1971, 0.016, 0.9337], ["O", 0.6731, 0.1637, 0.9044], ["O", 0.8462, 0.7622, 0.8106], ["Ga", 0.6383, 0.147, 0.6603], ["O", 0.5376, 0.8937, 0.7049], ["O", 0.8026, 0.1667, 0.6492], ["O", 0.153, 0.8041, 0.8407], ["O", 0.67, 0.6753, 0.9135], ["O", 0.7769, 0.4527, 0.9071], ["O", 0.8573, 0.9117, 0.8605], ["Ga", 0.4902, 0.0349, 0.7203], ["O", 0.6581, 0.5689, 0.8579], ["Ga", 0.466, 0.8072, 0.6676], ["Ga", 0.3079, 0.2915, 0.8728], ["O", 0.3894, 0.3255, 0.7664], ["O", 0.1589, 0.2884, 0.8079], ["O", 0.026, 0.9204, 0.908], ["O", 0.2147, 0.4004, 0.8643], ["Zr", 0.4982, 0.6806, 0.9332], ["O", 0.2093, 0.5926, 0.8099], ["O", 0.2796, 0.9243, 0.7184], ["O", 0.1809, 0.6711, 0.904], ["Ga", 0.7926, 0.6024, 0.7885], ["O", 0.3521, 0.703, 0.9601], ["O", 0.6272, 0.4506, 0.7989], ["O", 0.9488, 0.3187, 0.8158], ["O", 0.9942, 0.7071, 0.6982], ["O", 0.0202, 0.526, 0.6508], ["O", 0.0524, 0.969, 0.7623], ["Ga", 0.8311, 0.7394, 0.8503], ["O", 0.8532, 0.0091, 0.9172], ["O", 0.8248, 0.6532, 0.6454], ["O", 0.0016, 0.3547, 0.9094], ["O", 0.4398, 0.11, 0.752], ["O", 0.1858, 0.8684, 0.6523], ["O", 0.8317, 0.185, 0.9611], ["Ga", 0.6729, 0.6684, 0.6589], ["Ga", 0.7832, 0.3542, 0.7206], ["Ga", 0.1131, 0.219, 0.6777], ["O", 0.8402, 0.657, 0.9595], ["Ga", 0.8056, 0.353, 0.8093], ["O", 0.7207, 0.7169, 0.6955], ["Ga", 0.1332, 0.4242, 0.8308], ["Ga", 0.2831, 0.6569, 0.7715], ["Zr", 0.4815, 0.3086, 0.674], ["Ga", 0.102, 0.6811, 0.8098], ["Ga", 0.831, 0.0974, 0.7291]]}, "definitions": "The barrier for holes is the channel's valence edge less the insulator's, and that for electrons is the insulator's conduction edge less the channel's. By our own rule, the glass's valence edge passes over one filled level for every 20 anions, which in oxides usually puts it 0.2 to 0.7 eV under the highest, and with nitrogen can put it further. Its conduction edge passes over up to as many empty levels that are spread over fewer than ten atoms.", "run_times": ["r²SCAN and HSE06 on the channel's crystal (4 atoms): 11 s on 16 vCPUs (Intel Xeon).", "melt, quench and vibrations of the glass with PET-MAD, 6 runs (117 atoms): 2,547 to 2,969 s each on 4 vCPUs (AMD EPYC).", "r²SCAN relaxation of the glass in the DFT code, 6 runs (117 atoms): 190 to 483 s each on 16 vCPUs (AMD EPYC, Intel Xeon).", "levels of the glass in the DFT code, once with HSE06 and twice with dielectric-dependent PBE0, 6 runs (117 atoms): 322 to 690 s each on 16 vCPUs (AMD EPYC, Intel Xeon).", "melt and quench of the insulator on the channel with PET-MAD, 10 runs (294 atoms): 1,564 to 2,361 s each on 16 vCPUs (AMD EPYC).", "r²SCAN relaxation of the stack in the DFT code, 10 runs (384 atoms): 300 to 1,093 s each on 16 vCPUs (AMD EPYC, Intel Xeon)."]}